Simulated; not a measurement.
{"material": "amorphous SiO₂/largely crystalline HfO₂ with an oxide layer of 50% Be and 50% Nb, at 10.9×10¹⁴ cations/cm²", "family": "thinner and thicker dipole layers between amorphous silica and largely crystalline hafnia", "design": {"dopant": "Nb", "codopant": "Be", "share": 50, "cations": 12}, "added_cations_1e14_per_cm2": {"Be": 5.44, "Nb": 5.44}, "method": "Learned potentials made this structure. NEP89 quenched the two films, and PET-MAD relaxed them, and then, with every mass set to 25 u, melted the middle of the stack at 5000 K, held it at 3200 K for 4.5 ps, cooled it to 1400 K in 9 ps and then to 100 K, and relaxed it. r²SCAN at 500 eV (PAW, Γ point, dipole correction) then relaxed it for up to 12 steps, towards 0.12 eV/Å. Atoms tagged 0 stayed where the potentials put them, and those tagged 2 moved as one body. The undoped stacks' and crystalline oxides' values were calculated beforehand in the DFT code, with the same PAW files. A threshold shift is the vacuum step of a blank, which is the same stack with a layer of HfO₂, less this stack's. The blank's layer has as many cations as this one. What HSE06 adds to the blank is taken from a blank with eight. No cell was tested for whether bonds still join the silica to the hafnia.", "check_against_measurements": "At this dose the method failed its check. With La, Al and Y, mean shifts from the blank were 0.37 V off, where predicting no shift gives 0.29, though the three came out in the measured order. From the stack with no layer, which wasn't the check's zero, they were 0.20 V off. The measured values were interpolated or scaled from other doses, and the other elements and quantities are unchecked at this one. No measured shift was compared for Be. No measured shift was compared for Nb.", "limits": "There is no silicon channel, gate metal or fixed charge, and the layer was put at the interface by hand. The potentials have no explicit long-range electrostatics. PET-MAD's energies favour large dipoles more than r²SCAN's do, so it probably exaggerates differences between layers. The slab's free faces can set its gap. The melt's height is fixed by an assumed volume for each oxide, which the added thickness mostly repeats.", "note": "This is one small glass. Its step scatters from glass to glass by 0.6 to 1.2 V, depending on the layer, so only the mean of many is a prediction. A state's shares are as the DFT code divides it among the atoms, and another division would give other shares.", "zero_of_the_shifts": "The blank only adds HfO₂ to HfO₂, which should shift nothing, yet its vacuum step lies 0.41 ± 0.05 V from that of the stack with no layer, for an unknown cause. So the zero of these shifts is unsure by about that much, and those from the blank were mostly more negative than the measured ones. This layer's mean shift is negative from the blank and positive from the stack with no layer, so the calculation doesn't show which way it moves a threshold.", "threshold_shift_of_all_cells_V": {"mean": -0.128, "standard_error": 0.07, "cells": 126, "mean_from_the_stack_with_no_layer": 0.292}, "r2SCAN": {"vacuum_step_hafnia_less_silica_eV": -1.289, "slab_gap_eV": 2.699, "highest_filled_state_shares": {"O": 0.94, "Si": 0.0, "Hf": 0.06, "Nb": 0.0, "Be": 0.0}, "lowest_empty_state_shares": {"O": 0.34, "Si": 0.0, "Hf": 0.03, "Nb": 0.63, "Be": 0.0}, "threshold_shift_V": -0.543, "largest_force_left_eV_per_angstrom": 0.091, "dopants": {"Be": {"effective_coordination_number": 3.25, "oxygen_bond_angstrom": 1.581, "share_of_its_oxygens_on_Si": 0.07, "share_of_its_oxygens_on_Hf": 0.53}, "Nb": {"effective_coordination_number": 4.84, "oxygen_bond_angstrom": 1.942, "share_of_its_oxygens_on_Si": 0.09, "share_of_its_oxygens_on_Hf": 0.5}}, "Si_O_Si_bridges": 46, "oxygens_on_one_Si": 4, "O_O_bonds": 0}, "structure_from_the_learned_potentials": {"cell_angstrom": [10.5, 10.5, 30.0], "elements": "O Si O Si O O O Si Si Si Si O O O O O O O Si O O O O O O O O Si Si O O O Si Si Si Si O O O O O Si O Si Si O O Si O O O Si Si Si O O Si O O O O O O O O O O Si Si O O Si O O O Hf Hf O O O O Hf Hf O O Hf O O O Hf Hf O Hf O O O O O O Hf Hf Hf O Hf Hf O O O O O O O O O Hf Hf Hf O O O O Hf Hf O O O Hf O O Hf O Hf Hf O Hf O O O O Hf O O O O Nb Be Nb Be Be O O Be Nb Nb O O O O Nb O O Be O O O O O Be O O O Nb O O O O O", "tags": "000111001000100001110011001000101100001100001110000111111100111110111110122111221122221221111121112222111211111111122221222222111121212122122222111111111111111111111111111111111", "positions_angstrom": [[5.39, 8.342, 5.934], [2.246, 3.444, 6.017], [2.34, 6.485, 8.002], [1.895, 8.397, 13.677], [9.184, 5.345, 10.787], [5.847, 9.093, 14.981], [1.194, 2.421, 5.3], [0.856, 8.887, 6.516], [7.826, 4.802, 10.126], [4.861, 2.137, 6.632], [2.404, 6.354, 6.372], [0.125, 1.775, 7.625], [9.794, 9.124, 10.411], [1.341, 10.381, 6.078], [5.27, 7.155, 8.249], [6.27, 3.005, 6.644], [5.158, 4.375, 8.492], [3.211, 3.704, 10.222], [0.764, 1.517, 11.247], [4.342, 6.265, 11.667], [3.773, 2.955, 5.725], [7.704, 4.504, 8.528], [9.037, 10.162, 12.686], [3.302, 4.045, 13.033], [3.962, 6.274, 6.004], [1.108, 8.76, 8.113], [2.546, 7.832, 10.229], [6.443, 4.4, 7.497], [5.823, 9.786, 6.547], [7.312, 9.922, 5.958], [7.718, 0.194, 10.481], [1.628, 7.661, 5.777], [5.817, 5.725, 12.097], [6.425, 2.873, 11.665], [0.986, 2.712, 8.605], [5.941, 8.342, 9.105], [6.418, 5.698, 6.505], [5.719, 9.681, 8.176], [1.037, 0.029, 11.777], [0.508, 8.272, 12.761], [4.353, 1.982, 8.183], [0.433, 1.247, 6.121], [5.031, 0.62, 6.074], [8.786, 10.09, 6.511], [10.325, 9.451, 11.934], [5.071, 8.476, 10.504], [3.202, 8.358, 12.666], [1.553, 7.498, 9.015], [9.752, 8.802, 6.248], [9.444, 0.815, 5.659], [1.853, 4.984, 5.682], [2.447, 3.909, 11.671], [0.179, 5.218, 10.226], [3.792, 7.766, 11.267], [9.66, 1.784, 11.391], [1.55, 2.613, 12.103], [8.36, 0.87, 11.809], [5.305, 2.418, 10.59], [0.121, 3.906, 9.252], [8.699, 10.322, 8.126], [7.534, 8.272, 9.374], [6.685, 5.805, 10.717], [4.068, 2.41, 16.22], [0.298, 6.636, 9.484], [1.388, 1.666, 9.763], [2.088, 3.343, 7.616], [10.108, 7.052, 16.467], [8.478, 9.593, 9.558], [4.482, 3.126, 9.36], [7.651, 3.342, 10.755], [7.124, 1.669, 12.533], [5.295, 6.881, 6.647], [3.444, 0.598, 20.564], [7.695, 0.554, 24.696], [7.366, 9.304, 22.883], [4.656, 5.704, 20.616], [7.144, 0.571, 19.057], [0.793, 7.763, 21.092], [10.135, 0.559, 24.645], [4.838, 9.311, 22.687], [5.977, 0.619, 20.971], [1.861, 4.038, 19.414], [1.004, 4.054, 23.172], [2.444, 4.053, 24.698], [4.885, 7.559, 24.645], [8.84, 5.804, 24.272], [5.875, 4.077, 20.995], [7.694, 4.054, 24.7], [2.117, 2.304, 22.884], [9.742, 2.205, 20.603], [2.866, 3.374, 14.856], [2.094, 6.935, 17.321], [7.257, 7.66, 19.377], [8.592, 2.066, 18.618], [2.444, 0.553, 24.698], [5.717, 1.951, 18.75], [4.403, 7.849, 16.858], [0.839, 9.296, 19.057], [7.367, 2.306, 22.884], [3.589, 5.804, 24.273], [3.59, 9.303, 24.272], [6.254, 4.056, 23.173], [0.919, 4.236, 14.891], [9.603, 5.651, 20.642], [9.931, 9.299, 20.551], [2.116, 9.304, 22.883], [3.333, 9.235, 18.853], [3.369, 4.06, 20.841], [3.243, 5.646, 18.973], [8.739, 3.892, 20.693], [7.455, 10.278, 16.876], [0.723, 3.877, 21.052], [8.1, 5.774, 19.017], [3.28, 2.564, 18.8], [4.661, 2.374, 20.524], [1.003, 0.554, 23.172], [8.84, 2.305, 24.273], [10.135, 4.06, 24.642], [10.089, 2.312, 22.688], [8.604, 0.452, 20.559], [7.695, 7.554, 24.697], [1.004, 7.555, 23.17], [8.84, 9.304, 24.272], [2.444, 7.553, 24.696], [10.088, 9.314, 22.686], [10.088, 5.813, 22.686], [4.606, 9.346, 20.581], [9.772, 2.222, 15.834], [0.702, 0.552, 20.963], [1.944, 7.548, 19.422], [2.117, 5.803, 22.883], [2.001, 0.526, 19.102], [6.254, 7.554, 23.172], [6.037, 9.322, 19.115], [6.253, 0.554, 23.171], [1.618, 1.794, 14.906], [7.367, 5.804, 22.886], [10.135, 7.56, 24.642], [6.022, 7.542, 21.052], [3.589, 2.304, 24.274], [4.839, 2.31, 22.689], [4.884, 4.059, 24.644], [4.885, 0.556, 24.644], [4.838, 5.813, 22.688], [9.007, 8.953, 16.675], [4.133, 9.219, 17.51], [6.923, 5.314, 17.519], [4.638, 2.785, 17.731], [6.066, 10.098, 16.186], [6.39, 6.652, 13.325], [0.698, 5.86, 19.456], [0.433, 2.745, 14.974], [4.072, 6.107, 17.243], [1.044, 6.036, 15.994], [4.743, 10.457, 16.845], [5.318, 4.265, 17.715], [3.489, 7.539, 20.735], [8.359, 8.282, 14.962], [6.654, 7.506, 15.032], [8.73, 9.048, 18.703], [3.096, 5.035, 16.016], [3.631, 0.963, 16.589], [1.732, 6.978, 14.532], [5.916, 4.146, 12.555], [10.352, 10.018, 16.251], [5.612, 6.405, 18.806], [2.221, 0.516, 17.075], [1.416, 0.172, 15.674], [7.372, 7.313, 17.086], [8.258, 4.21, 16.823], [1.358, 5.085, 11.335], [9.69, 3.054, 17.411], [5.799, 5.889, 15.941], [0.63, 4.314, 17.467], [1.965, 9.617, 14.675], [0.596, 2.265, 18.966], [8.729, 7.556, 20.784]]}, "structure_after_r2SCAN": {"cell_angstrom": [10.5, 10.5, 30.0], "elements": "O Si O Si O O O Si Si Si Si O O O O O O O Si O O O O O O O O Si Si O O O Si Si Si Si O O O O O Si O Si Si O O Si O O O Si Si Si O O Si O O O O O O O O O O Si Si O O Si O O O Hf Hf O O O O Hf Hf O O Hf O O O Hf Hf O Hf O O O O O O Hf Hf Hf O Hf Hf O O O O O O O O O Hf Hf Hf O O O O Hf Hf O O O Hf O O Hf O Hf Hf O Hf O O O O Hf O O O O Nb Be Nb Be Be O O Be Nb Nb O O O O Nb O O Be O O O O O Be O O O Nb O O O O O", "tags": "000111001000100001110011001000101100001100001110000111111100111110111110122111221122221221111121112222111211111111122221222222111121212122122222111111111111111111111111111111111", "positions_angstrom": [[5.39, 8.342, 5.934], [2.246, 3.444, 6.017], [2.34, 6.485, 8.002], [1.888, 8.178, 13.53], [9.184, 5.332, 10.791], [5.731, 9.165, 14.601], [1.194, 2.421, 5.3], [0.856, 8.887, 6.516], [7.838, 4.774, 10.122], [4.861, 2.137, 6.632], [2.404, 6.354, 6.372], [0.125, 1.775, 7.625], [9.819, 9.125, 10.353], [1.341, 10.381, 6.078], [5.27, 7.155, 8.249], [6.27, 3.005, 6.644], [5.158, 4.375, 8.492], [3.197, 3.685, 10.148], [0.806, 1.493, 11.263], [4.284, 6.13, 11.449], [3.773, 2.955, 5.725], [7.704, 4.504, 8.528], [9.09, 10.114, 12.661], [3.378, 4.056, 12.926], [3.962, 6.274, 6.004], [1.108, 8.76, 8.113], [2.557, 7.862, 10.194], [6.443, 4.4, 7.497], [5.823, 9.786, 6.547], [7.312, 9.922, 5.958], [7.771, 0.217, 10.479], [1.628, 7.661, 5.777], [5.741, 5.646, 12.005], [6.458, 2.828, 11.639], [0.986, 2.712, 8.605], [5.941, 8.342, 9.105], [6.418, 5.698, 6.505], [5.719, 9.681, 8.176], [1.073, -0.008, 11.753], [0.522, 8.156, 12.59], [4.353, 1.982, 8.183], [0.433, 1.247, 6.121], [5.031, 0.62, 6.074], [8.786, 10.09, 6.511], [10.356, 9.412, 11.871], [5.096, 8.439, 10.51], [3.253, 8.201, 12.618], [1.553, 7.498, 9.015], [9.752, 8.802, 6.248], [9.444, 0.815, 5.659], [1.853, 4.984, 5.682], [2.484, 3.92, 11.599], [0.174, 5.215, 10.223], [3.811, 7.683, 11.192], [9.716, 1.792, 11.487], [1.662, 2.576, 12.092], [8.406, 0.849, 11.831], [5.316, 2.408, 10.572], [0.121, 3.906, 9.252], [8.699, 10.322, 8.126], [7.533, 8.281, 9.377], [6.687, 5.766, 10.688], [3.93, 2.149, 15.882], [0.301, 6.634, 9.487], [1.375, 1.662, 9.763], [2.088, 3.343, 7.616], [10.027, 6.841, 16.102], [8.484, 9.596, 9.548], [4.497, 3.119, 9.344], [7.684, 3.302, 10.729], [7.154, 1.641, 12.527], [5.295, 6.881, 6.647], [3.281, 0.297, 20.162], [7.493, 0.278, 24.312], [7.165, 9.028, 22.499], [4.475, 5.429, 20.236], [6.984, 0.323, 18.682], [0.607, 7.477, 20.706], [9.934, 0.283, 24.261], [4.637, 9.034, 22.303], [5.792, 0.348, 20.597], [1.701, 3.785, 19.04], [0.803, 3.778, 22.788], [2.242, 3.777, 24.314], [4.684, 7.283, 24.261], [8.639, 5.528, 23.888], [5.695, 3.81, 20.606], [7.493, 3.778, 24.316], [1.916, 2.028, 22.5], [9.572, 1.94, 20.222], [2.715, 3.094, 14.549], [2.06, 6.758, 16.931], [7.101, 7.393, 19.018], [8.469, 1.787, 18.233], [2.243, 0.277, 24.314], [5.583, 1.72, 18.39], [4.465, 7.639, 16.302], [0.699, 9.036, 18.693], [7.165, 2.029, 22.501], [3.388, 5.527, 23.889], [3.389, 9.026, 23.888], [6.053, 3.78, 22.789], [0.794, 3.996, 14.548], [9.442, 5.384, 20.258], [9.765, 9.023, 20.177], [1.915, 9.028, 22.499], [3.227, 8.869, 18.435], [3.183, 3.796, 20.482], [3.075, 5.389, 18.605], [8.567, 3.62, 20.304], [7.3, 10.104, 16.603], [0.534, 3.638, 20.664], [7.902, 5.493, 18.685], [3.146, 2.317, 18.44], [4.497, 2.106, 20.15], [0.802, 0.278, 22.788], [8.639, 2.029, 23.889], [9.934, 3.783, 24.258], [9.888, 2.035, 22.304], [8.441, 0.18, 20.18], [7.494, 7.278, 24.313], [0.803, 7.278, 22.786], [8.638, 9.028, 23.888], [2.243, 7.277, 24.312], [9.887, 9.037, 22.302], [9.887, 5.537, 22.302], [4.451, 9.052, 20.186], [9.579, 2.016, 15.432], [0.524, 0.285, 20.593], [1.796, 7.284, 19.055], [1.915, 5.527, 22.499], [1.821, 0.272, 18.762], [6.053, 7.278, 22.788], [5.909, 9.054, 18.754], [6.052, 0.278, 22.787], [1.431, 1.514, 14.605], [7.166, 5.527, 22.502], [9.934, 7.283, 24.259], [5.838, 7.258, 20.665], [3.388, 2.027, 23.89], [4.638, 2.034, 22.305], [4.683, 3.782, 24.261], [4.684, 0.28, 24.26], [4.637, 5.537, 22.304], [8.872, 8.74, 16.333], [4.046, 8.931, 17.106], [6.756, 5.041, 17.166], [4.488, 2.54, 17.394], [5.93, 10.058, 15.858], [6.153, 6.647, 13.214], [0.53, 5.606, 19.047], [0.281, 2.509, 14.615], [3.944, 5.872, 16.881], [0.934, 5.774, 15.67], [4.604, 10.258, 16.589], [5.142, 4.019, 17.409], [3.304, 7.259, 20.395], [8.085, 8.133, 14.73], [6.276, 7.48, 14.92], [8.597, 8.746, 18.344], [2.934, 4.7, 15.792], [3.475, 0.722, 16.292], [1.709, 6.684, 14.232], [5.945, 4.101, 12.516], [10.197, 9.826, 15.893], [5.403, 6.193, 18.405], [2.062, 0.311, 16.776], [1.26, -0.03, 15.4], [7.206, 7.041, 16.772], [8.101, 3.972, 16.468], [1.354, 5.058, 11.322], [9.53, 2.804, 17.033], [5.595, 5.602, 15.631], [0.484, 4.053, 17.093], [1.938, 9.346, 14.576], [0.458, 2.01, 18.599], [8.557, 7.287, 20.429]]}, "run_times": ["melt and quench of 2 cells with the learned potential PET-MAD, 64 runs (177 atoms): 2,100 to 5,420 s each on 4 vCPUs (AMD EPYC, Intel Xeon).", "r²SCAN relaxation, 127 runs (177 atoms): 115 to 738 s each on 16 vCPUs (AMD EPYC, Intel Xeon).", "HSE06 single point, 4 runs (177 atoms): 435 to 541 s each on 16 vCPUs (AMD EPYC)."]}